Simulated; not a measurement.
{"formula": "Ni4InSe8", "space_group": "F-43m", "property": "plasma frequency and Fermi velocity", "method": {"name": "r²SCAN", "program": "The DFT code and BoltzTraP2 26.3.1", "known_error": "In our tests on 28 metals, its plasma frequencies missed the measured ones by 13% in the median and were mostly too high, most of all in the magnets Fe and FeSn, at 1.7 and 2.6 times the measured."}, "notes": ["BoltzTraP2 interpolated the bands from 35 irreducible k-points. The sums over the Fermi surface are at 300 K, without spin–orbit coupling. The plasma frequency is Drude's, unscreened. All electrons are taken to have one mean free path λ, which isn't calculated. Correlations that make electrons heavier are left out.", "These are the figures of the magnetic order that is given, and can change much with that order.", "The remaining notes are on the crystal's structure and ground state.", "Without a U, r²SCAN can turn an insulating sulfide or selenide with moments into a metal, as r²SCAN did GaV₄S₈ in our tests, though most such metals had no gap in HSE06 either.", "r²SCAN can give a metal moments that are too large, or that the real one lacks, and can choose the wrong order."], "structure": {"cell": {"a": 10.349}, "sites": [["Ni", "16e", 0.3806, 0.3806, 0.3806], ["In", "4a", 0, 0, 0], ["Se", "16e", 0.1423, 0.1423, 0.1423], ["Se", "16e", 0.6115, 0.6115, 0.6115]], "relaxed_in": "r²SCAN", "starting_structure": "a calculated one from the Alexandria database"}, "values": {"plasma_frequency_eV": 2.27, "rms_fermi_velocity_1e5_m_per_s": 3.89, "resistivity_times_mean_free_path_1e-16_ohm_m2": 39.8, "spin_polarisation_of_current_percent": 77}, "ground_state": {"method": "r²SCAN", "program": "dft", "energy_above_hull_meV_per_atom": 73, "magnetic_order": "ferromagnetic"}, "notes_on_the_results": {"notes": ["The mean plasma frequency is 2.14 eV for the majority spin and 0.77 eV for the minority spin, which add in squares. In these sums the two spins have 0.24 and 0.04 states per eV and atom, with root-mean-square velocities of 3.96 and 3.48 × 10⁵ m/s. With one relaxation time, the current's spin polarisation is 77%, in favour of the majority spin."]}, "run_times": {"this_property": ["r²SCAN single point with band energies, 3 runs (13 atoms, 432 k-points, spin-polarised): from 19 s (bands at 20 k-points) to 2.8 min (bands at 320 k-points) on 16 vCPUs, summing to 3.8 min.", "BoltzTraP2, band interpolation and Boltzmann transport, 2 runs (13 atoms, 14 bands): 5 s (35 irreducible k-points) and 6 s (20 irreducible k-points) on 4 vCPUs (AMD EPYC).", "Together these used 62 vCPU-minutes."]}}